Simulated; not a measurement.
{"fragment": "CHCHCHCHCHCHCCH", "formula": "C8H7", "face": "θ-CuAl₂(001)", "about": "Part of a network of reactions for the thermal atomic layer deposition of CuAl2 on itself. The slab was cut from the crystal at rev-vdW-DF2's lattice (a = 6.044, c = 4.870 Å), and is 7.1 Å thick, with its lowest 55% of atoms held and Al outermost. In rev-vdW-DF2 it had the lowest surface energy of 29 endings of 9 low-index faces that aren't polar, each in its smallest cell, at chemical potentials midway between those of the film's equilibria with its two neighbouring solids. In rev-vdW-DF2's tests of this slab with Cl, CO and an adatom, a finer k-mesh than the energies' moved an energy of adsorption by up to 0.07 eV (5.8%), a wider cell (where the site was the same) by 0.02 eV (1.8%), and more held layers by 0.10 eV (8.0%), where the percentages are of those energies' mean size. The film is taken to be this form of the crystal, though it may grow in another, or be amorphous.", "method": "Plane-wave PAW DFT. rev-vdW-DF2 made the structures and vibrations, from starts that learned potentials proposed, and r²SCAN+rVV10, optB88-vdW and RPBE are single points on those structures. optB88-vdW is close kin to rev-vdW-DF2, so their agreement shows little, and RPBE has no dispersion, so it binds large fragments too weakly. A star marks what is adsorbed. Each fragment is alone in its cell on a clean face, where a film that grows is crowded and rough. Energies are electronic, with no zero-point energy unless they say so. The slab is Al64Cu24, with its lowest 48 atoms held, in a cell of 1.46 nm² by 25 Å, with a dipole correction. Its k-mesh is 3×3 for structures and 3×3 for energies, which are extrapolated from a Gaussian smearing of 0.2 eV. Each energy had a search for lower electronic states. rev-vdW-DF2's also tested for a magnet, and the other methods have spin only where it found one. Free molecules and solids were relaxed in rev-vdW-DF2 too, in cells and meshes of their own, and each method has one cutoff for them and the slab. Atoms count as bonded within 1.22 times the sum of their covalent radii plus 0.1 Å, and hollows of different stacking aren't told apart. Wavenumbers are with the slab held still, so by the reduced mass the stretch of a bond to one of its atoms is too low, by up to about half where that atom is much the lighter.", "search": "The learned potential PET-MAD relaxed 112 starts, which were made by docking it at random sites. It then tried 96 changes to the lowest. Another learned potential relaxed 144 more starts. DFT relaxed 4 of the proposed structures.", "known_errors": ["Against 9 binding energies of H, O and small molecules on Ru, Rh and Ir, derived from measurements, the mean absolute error was 0.33 eV (29% of the mean size) in rev-vdW-DF2, 0.49 (43%) in r²SCAN+rVV10, 0.33 (29%) in optB88-vdW and 0.29 (25%) in RPBE. In rev-vdW-DF2, all of them were too strong. RPBE's error is mostly that of NH₃ and two alkanes, which it binds too weakly or not at all. In rev-vdW-DF2, 7 differences between them of over 0.2 eV (0.61 on average) were 25% off, and 100% had the right sign. So rev-vdW-DF2 missed our pass mark (0.2 eV and 25%, with differences under 50% off and 85% right in sign). Trends between faces are barely tested. No measured case had a halogen, a precursor or a large ligand, or was on Mo or a compound.", "A random 75 early fragments were searched again, about three times as hard and from another seed. In rev-vdW-DF2 that found a state over 0.1 eV lower (3% of a mean formation energy) in 6 of them, by at most 0.8 eV. The larger ones among them had had about 50 to 65 starts on PET-MAD, where later ones have 112."], "first_starts_that_became_something_else_on_PET-MAD": {"cyclo[CH(CHCCH)CHCHCHCH]*": 3, "cyclo[C(CH)CHCHCHCHCHCH]*": 3, "cyclo[CCHCH(CHCH)CHCHCH]*": 2, "cyclo[C(CH)CH(CH)CHCHCHCH]*": 2, "others": 7}, "formation_energy_eV": {"reaction": "8 CH4(g) → CHCHCHCHCHCHCCH* + 12.5 H2(g)", "rev-vdW-DF2": 8.29, "r²SCAN+rVV10": 9.52, "optB88-vdW": 7.96, "RPBE": 10.66, "range": "2.70 eV, 30% of their mean size (1.56 eV without RPBE)", "signs": "agree"}, "in_rev-vdW-DF2": {"bonded": "C to 2 Al (×2); C to 1 Al (×4)", "bonds_to_the_slab_Å": {"C1–Al(s)": [2.05, 2.06], "C3–Al(s)": [2.0], "C4–Al(s)": [2.3], "C10–Al(s)": [2.15], "C12–Al(s)": [2.04], "C14–Al(s)": [2.0, 2.04]}, "own_bonds_Å": {"C1–C3": 1.44, "C3–C4": 1.42, "C4–C6": 1.45, "C6–C8": 1.39, "C8–C10": 1.45, "C10–C12": 1.52, "C12–C14": 1.53}, "bader_charge_e": -4.72, "bader_charges_e": {"C1": -1.17, "C3": -0.7, "C4": -0.35, "C6": -0.12, "C8": -0.09, "C10": -0.48, "C12": -0.56, "C14": -1.3}, "work_function_eV": {"clean": 4.06, "with_it": 4.03}, "largest_move_of_a_slab_atom_Å": 0.71, "poses_and_their_eV_above_it_on_the_structures_mesh": [["C to 2 Al (×2); C to 1 Al (×4)", 0.0], ["C to 2 Al (×2); C to 1 Al (×3)", 0.24], ["C to 2 Al (×3); C to 1 Al (×3)", 0.29], ["C to 2 Al (×3); C to 1 Al", 0.45]], "structure_Å": "C1 0.00 0.00 1.60; H2 0.35 -0.52 2.51; C3 0.09 1.44 1.63; C4 1.05 2.19 2.35; H5 1.83 1.66 2.92; C6 0.86 3.61 2.59; H7 1.74 4.21 2.81; C8 -0.39 4.21 2.55; H9 -1.26 3.57 2.72; C10 -0.61 5.60 2.20; H11 -1.41 6.11 2.77; C12 0.63 6.42 1.94; H13 1.35 6.32 2.78; C14 0.45 7.90 1.59; H15 0.29 8.53 2.49; Al(s) 1.43 -0.49 0.20; Al(s) -1.43 -0.83 0.39; Al(s) -1.06 2.35 0.26; Al(s) 2.02 2.74 0.34; Al(s) -1.61 5.18 0.35; Al(s) 1.56 5.57 0.33; Al(s) 1.88 8.71 0.38; Al(s) -0.98 8.34 0.27"}, "run_times": ["a search for a fragment's poses with the learned potential PET-MAD (103 atoms): 908 s on 16 vCPUs (Intel Xeon).", "relaxations with a learned potential, and not DFT (103 atoms): 18 s on one shared H100.", "rev-vdW-DF2 relaxation of a slab, 5 runs (88 to 103 atoms): 45 to 443 s each on 16 vCPUs (AMD EPYC, Intel Xeon).", "rev-vdW-DF2 single point on a slab, with a search for lower electronic states, 3 runs (88 to 103 atoms): 29 to 297 s each on 16 vCPUs (AMD EPYC).", "r²SCAN+rVV10 single point on a slab, with a search for lower electronic states, 2 runs (88 to 103 atoms): 112 to 357 s each on 16 vCPUs (AMD EPYC, Intel Xeon).", "optB88-vdW single point on a slab, with a search for lower electronic states, 2 runs (88 to 103 atoms): 32 to 71 s each on 16 vCPUs (AMD EPYC, Intel Xeon).", "RPBE single point on a slab, with a search for lower electronic states, 2 runs (88 to 103 atoms): 34 to 36 s each on 16 vCPUs (AMD EPYC).", "rev-vdW-DF2 force constants of an adsorbate by finite differences in the DFT code, 3 runs (103 atoms): 1,088 to 1,769 s each on 16 vCPUs (Intel Xeon)."]}